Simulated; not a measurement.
{"material": "amorphous Lu₂Si₂O₇ on 4H-SiC", "family": "amorphous insulators on GaN and silicon carbide", "design": {"channel": "4H-SiC", "host": "Si", "guest": "Lu", "share": 0.5, "nitrogen": 0}, "what": "one cell of amorphous Lu₂Si₂O₇", "formula": "Lu20O70Si20", "method": "Quenched from the melt with the learned potential PET-MAD, which also gave the vibrations, and relaxed with its cell in r²SCAN (our DFT code). The gap with vibrations is from one snapshot, so its difference from the gap at rest is noisy. A gap is at Γ. It passes over one filled level for every 20 anions, and up to as many empty ones that are spread over fewer than ten atoms. The optical permittivity is from r²SCAN in VASP.", "check_against_measurements": {"summary": "Barriers for holes were compared with 18 photoemission values from three groups, mostly of simple oxides on GaN. A change of insulator within one group's values was 0.63 eV off, against 1.03 eV for predicting no change, but among the metal oxides alone it was hardly better than predicting no change. Barriers for electrons failed the same check (1.6 eV off, no better than no change), and oxynitrides, the interface's own dipole and the other properties are unchecked.", "properties": {"barrier for holes": {"bar": "missed, with an error in a change of 0.63 eV, where 0.5 was allowed and predicting no change gives 1.03", "least_change_taken_as_resolved": "0.65 eV"}}, "failed": {"barrier for electrons": "an error in a change of 1.63 eV, against a bar of 0.50 and 1.60 for predicting no change"}}, "known_limit": "Against 12 measured cases on GaN and SiC, ten of this method's conduction edges were within about 0.8 eV, as often high as low. MgO's was about 3 eV too low, and that of an oxide of Al and Ti 1.5 eV too high. So a change in the barrier for electrons between insulators was no better than predicting none.", "caveats": ["By our own rule, a cell is partly crystallised if its cations' strongest Bragg peak is over half a perfect crystal's. Glassy ones have 0.15 to 0.4 of it, and some lie between.", "The hybrid's gaps of these glasses can miss those of real films by about 2 eV either way. Silica's is 9.9 eV against a measured 8.9 (Afanas'ev and Stesmans, 2000), and MgO's barriers on GaN are 2.3 eV for holes and 0.1 for electrons, against a measured 1.2 and 2.8 (Supardan and colleagues, 2019)."], "quench_ps": 13.8, "partly_crystallised": false, "density_g_cm3": 5.579, "optical_permittivity_zz": 2.8, "gap_ev": {"r2scan": 4.635, "hse06": 5.777, "dielectric_dependent_pbe0": 7.58, "dielectric_dependent_pbe0_with_vibrations": 7.147}, "cations": {"Lu": {"anions_around": 6.35, "median_bond_angstrom": 2.257}, "Si": {"anions_around": 4.05, "median_bond_angstrom": 1.628}}, "largest_force_left_ev_angstrom": 0.026, "structure_from_learned_potential": {"lattice_angstrom": [[11.529, 0.0, 0.0], [0.0, 11.529, 0.0], [0.0, 0.0, 11.529]], "sites_fractional": [["O", 0.6301, 0.0455, 0.4655], ["O", 0.6406, 0.4346, 0.5803], ["O", 0.5996, 0.7246, 0.6479], ["O", 0.7047, 0.0587, 0.0784], ["O", 0.2691, 0.0781, 0.1352], ["Lu", 0.8073, 0.5055, 0.8509], ["O", 0.1955, 0.9825, 0.561], ["O", 0.9147, 0.4521, 0.0092], ["O", 0.056, 0.1587, 0.0067], ["Si", 0.2332, 0.9954, 0.2406], ["O", 0.0359, 0.655, 0.8955], ["Lu", 0.7543, 0.75, 0.1746], ["O", 0.9388, 0.794, 0.1495], ["O", 0.2131, 0.2128, 0.5367], ["Lu", 0.0647, 0.0758, 0.8445], ["O", 0.5009, 0.7569, 0.4228], ["Lu", 0.3619, 0.003, 0.9556], ["Si", 0.0643, 0.3552, 0.2614], ["Lu", 0.2223, 0.7368, 0.2274], ["Si", 0.027, 0.3603, 0.7139], ["Lu", 0.8029, 0.7494, 0.5909], ["O", 0.3933, 0.0774, 0.7365], ["O", 0.1825, 0.6454, 0.0642], ["Lu", 0.0736, 0.8393, 0.5355], ["O", 0.842, 0.5932, 0.2235], ["O", 0.3032, 0.8405, 0.0491], ["O", 0.3511, 0.356, 0.057], ["O", 0.0369, 0.3445, 0.5731], ["O", 0.6647, 0.0467, 0.8188], ["O", 0.7287, 0.9404, 0.6443], ["O", 0.9342, 0.0245, 0.1478], ["Lu", 0.1843, 0.78, 0.9201], ["O", 0.6634, 0.6358, 0.8454], ["O", 0.7196, 0.6424, 0.478], ["O", 0.7194, 0.3633, 0.947], ["O", 0.2039, 0.9542, 0.8286], ["Si", 0.773, 0.9651, 0.7769], ["Si", 0.0226, 0.6303, 0.7596], ["Si", 0.6516, 0.1526, 0.3687], ["O", 0.1779, 0.7356, 0.4231], ["Si", 0.4976, 0.7662, 0.5666], ["O", 0.6297, 0.8945, 0.2389], ["O", 0.3857, 0.6583, 0.2503], ["O", 0.3782, 0.7138, 0.6227], ["O", 0.8993, 0.3729, 0.7636], ["Si", 0.0087, 0.9086, 0.115], ["O", 0.0303, 0.2217, 0.215], ["Lu", 0.3238, 0.919, 0.6921], ["Si", 0.5032, 0.647, 0.3254], ["O", 0.9482, 0.4142, 0.3071], ["O", 0.3783, 0.378, 0.8381], ["O", 0.4924, 0.9734, 0.0825], ["O", 0.3826, 0.0792, 0.4646], ["Si", 0.2449, 0.0895, 0.4769], ["Lu", 0.4774, 0.6842, 0.81], ["O", 0.8877, 0.634, 0.7203], ["Si", 0.6589, 0.5193, 0.4668], ["Si", 0.8216, 0.4661, 0.2747], ["Lu", 0.9941, 0.6068, 0.0905], ["O", 0.9103, 0.9068, 0.5226], ["O", 0.2885, 0.1873, 0.9242], ["O", 0.2689, 0.4041, 0.595], ["Si", 0.0791, 0.6284, 0.411], ["Si", 0.6056, 0.0083, 0.1569], ["O", 0.6488, 0.7943, 0.0201], ["Si", 0.3945, 0.2849, 0.9423], ["O", 0.1227, 0.9084, 0.2056], ["O", 0.5693, 0.1061, 0.2603], ["O", 0.8229, 0.6626, 0.994], ["Si", 0.8152, 0.3642, 0.0496], ["Lu", 0.4765, 0.7755, 0.0986], ["O", 0.4792, 0.9065, 0.575], ["O", 0.1391, 0.5204, 0.4816], ["Lu", 0.2034, 0.2427, 0.087], ["O", 0.0512, 0.9099, 0.983], ["O", 0.0784, 0.6167, 0.2712], ["O", 0.0835, 0.5003, 0.7323], ["Lu", 0.6816, 0.1747, 0.9462], ["Lu", 0.2431, 0.5819, 0.6415], ["Si", 0.728, 0.7356, 0.9208], ["Lu", 0.8169, 0.0655, 0.5249], ["Lu", 0.5618, 0.0681, 0.653], ["Lu", 0.3208, 0.254, 0.7016], ["O", 0.5075, 0.2061, 0.9542], ["O", 0.5, 0.2544, 0.6357], ["O", 0.9702, 0.6829, 0.4811], ["O", 0.7115, 0.2027, 0.6139], ["Lu", 0.4852, 0.9525, 0.3826], ["O", 0.5953, 0.2681, 0.4261], ["O", 0.7896, 0.1481, 0.3606], ["Si", 0.9613, 0.1555, 0.111], ["O", 0.3314, 0.9038, 0.2828], ["O", 0.1242, 0.4063, 0.1464], ["O", 0.1077, 0.2554, 0.7681], ["O", 0.4223, 0.8537, 0.8391], ["Lu", 0.3082, 0.5302, 0.983], ["O", 0.1063, 0.7233, 0.6873], ["O", 0.1846, 0.0707, 0.35], ["O", 0.8954, 0.0342, 0.7806], ["O", 0.7817, 0.8376, 0.837], ["Si", 0.1617, 0.3625, 0.5058], ["O", 0.7605, 0.3876, 0.1747], ["O", 0.5987, 0.6669, 0.2273], ["Si", 0.6149, 0.2953, 0.5659], ["O", 0.1559, 0.3356, 0.3654], ["O", 0.2898, 0.6233, 0.8214], ["O", 0.5287, 0.5367, 0.4085], ["O", 0.742, 0.4444, 0.3842], ["O", 0.453, 0.6317, 0.9884], ["O", 0.853, 0.2264, 0.055]]}, "structure_after_r2scan": {"lattice_angstrom": [[11.828, 0.138, -0.228], [0.138, 11.268, 0.078], [-0.228, 0.078, 11.576]], "sites_fractional": [["O", 0.6008, 0.0406, 0.4637], ["O", 0.6703, 0.4377, 0.5797], ["O", 0.448, 0.6371, 0.6289], ["O", 0.6791, 0.0423, 0.0538], ["O", 0.2497, 0.0877, 0.1786], ["Lu", 0.8028, 0.5078, 0.8306], ["O", 0.1908, 0.0121, 0.6061], ["O", 0.9009, 0.4394, 0.997], ["O", 0.0393, 0.1668, 0.0091], ["Si", 0.2069, 0.9867, 0.2642], ["O", 0.0462, 0.656, 0.8862], ["Lu", 0.766, 0.7546, 0.1753], ["O", 0.9397, 0.7834, 0.1214], ["O", 0.232, 0.2245, 0.5263], ["Lu", 0.0864, 0.0835, 0.852], ["O", 0.4796, 0.7737, 0.4271], ["Lu", 0.3633, 0.9924, 0.9954], ["Si", 0.0385, 0.3457, 0.2651], ["Lu", 0.2276, 0.7246, 0.2184], ["Si", 0.0333, 0.3644, 0.7104], ["Lu", 0.8466, 0.7624, 0.5696], ["O", 0.419, 0.0984, 0.7244], ["O", 0.1933, 0.626, 0.0544], ["Lu", 0.1147, 0.853, 0.5265], ["O", 0.8511, 0.5887, 0.2047], ["O", 0.3057, 0.8263, 0.0656], ["O", 0.3266, 0.3476, 0.0497], ["O", 0.0462, 0.3358, 0.5722], ["O", 0.6888, 0.0642, 0.809], ["O", 0.7608, 0.9423, 0.6447], ["O", 0.9208, 0.016, 0.1287], ["Lu", 0.1865, 0.7776, 0.9227], ["O", 0.6665, 0.6678, 0.8152], ["O", 0.7025, 0.6678, 0.5216], ["O", 0.703, 0.3677, 0.9364], ["O", 0.2277, 0.9526, 0.8507], ["Si", 0.7966, 0.9767, 0.7792], ["Si", 0.0295, 0.6311, 0.7507], ["Si", 0.6683, 0.1349, 0.3826], ["O", 0.1747, 0.7264, 0.4069], ["Si", 0.4416, 0.7657, 0.5645], ["O", 0.6999, 0.9087, 0.2504], ["O", 0.3949, 0.6536, 0.2459], ["O", 0.3063, 0.7974, 0.5808], ["O", 0.906, 0.3856, 0.7469], ["Si", 0.0045, 0.9037, 0.1028], ["O", 0.0082, 0.2088, 0.2202], ["Lu", 0.3394, 0.9406, 0.7153], ["Si", 0.5044, 0.6608, 0.3327], ["O", 0.9266, 0.3995, 0.3182], ["O", 0.3657, 0.3522, 0.8356], ["O", 0.4974, 0.9471, 0.1491], ["O", 0.3681, 0.0488, 0.4728], ["Si", 0.2389, 0.0859, 0.496], ["Lu", 0.4842, 0.695, 0.8127], ["O", 0.8968, 0.6391, 0.7104], ["Si", 0.6642, 0.5413, 0.4785], ["Si", 0.8139, 0.4708, 0.2684], ["Lu", 0.9967, 0.5902, 0.0748], ["O", 0.9518, 0.9177, 0.5359], ["O", 0.2618, 0.1635, 0.9456], ["O", 0.2712, 0.4208, 0.5788], ["Si", 0.0711, 0.6306, 0.3917], ["Si", 0.6278, 0.0009, 0.1698], ["O", 0.6567, 0.7774, 0.021], ["Si", 0.3644, 0.2601, 0.9445], ["O", 0.1082, 0.9029, 0.2057], ["O", 0.5975, 0.1122, 0.2583], ["O", 0.8295, 0.6479, 0.9632], ["Si", 0.7983, 0.3651, 0.042], ["Lu", 0.4832, 0.7501, 0.0907], ["O", 0.5044, 0.8668, 0.6405], ["O", 0.1205, 0.5208, 0.474], ["Lu", 0.1825, 0.2449, 0.0987], ["O", 0.061, 0.9142, 0.9799], ["O", 0.0765, 0.6123, 0.2541], ["O", 0.0941, 0.5006, 0.7261], ["Lu", 0.6511, 0.1789, 0.9424], ["Lu", 0.2522, 0.6033, 0.631], ["Si", 0.7365, 0.743, 0.9131], ["Lu", 0.8735, 0.0819, 0.56], ["Lu", 0.5824, 0.0577, 0.646], ["Lu", 0.363, 0.2727, 0.6657], ["O", 0.475, 0.1758, 0.9707], ["O", 0.53, 0.2622, 0.6171], ["O", 0.9624, 0.6928, 0.448], ["O", 0.7338, 0.1981, 0.6139], ["Lu", 0.4697, 0.964, 0.3505], ["O", 0.6338, 0.2707, 0.4193], ["O", 0.8015, 0.112, 0.3942], ["Si", 0.9447, 0.1531, 0.1051], ["O", 0.3076, 0.8931, 0.2961], ["O", 0.0841, 0.4019, 0.1473], ["O", 0.1035, 0.258, 0.7772], ["O", 0.4408, 0.8628, 0.8806], ["Lu", 0.3112, 0.5215, 0.9597], ["O", 0.102, 0.7245, 0.6729], ["O", 0.1573, 0.0366, 0.3869], ["O", 0.9167, 0.0435, 0.7725], ["O", 0.7971, 0.86, 0.8615], ["Si", 0.1587, 0.3721, 0.4994], ["O", 0.7494, 0.3942, 0.1678], ["O", 0.5998, 0.6962, 0.2438], ["Si", 0.6465, 0.2972, 0.5577], ["O", 0.1402, 0.3315, 0.3614], ["O", 0.2944, 0.643, 0.8115], ["O", 0.5357, 0.5496, 0.417], ["O", 0.7407, 0.4928, 0.3771], ["O", 0.462, 0.6082, 0.9764], ["O", 0.8292, 0.2208, 0.0563]]}, "run_times": ["r²SCAN and HSE06 on the channel's crystal in our DFT code (8 atoms): 8 s on 16 vCPUs (Intel Xeon).", "melt, quench and vibrations of the glass with PET-MAD, 6 runs (110 atoms): 1,744 to 3,877 s each on 4 vCPUs (AMD EPYC).", "r²SCAN relaxation of the glass in our DFT code, 6 runs (110 atoms): 116 to 485 s each on 16 vCPUs (AMD EPYC, Intel Xeon).", "levels of the glass in our DFT code, once with HSE06 and twice with dielectric-dependent PBE0, 6 runs (110 atoms): 393 to 853 s each on 16 vCPUs (AMD EPYC, Intel Xeon).", "melt and quench of the insulator on the channel with PET-MAD, 10 runs (279 atoms): 1,204 to 2,009 s each on 16 vCPUs (AMD EPYC).", "r²SCAN relaxation of the stack in our DFT code, 10 runs (375 atoms): 224 to 654 s each on 16 vCPUs (AMD EPYC, Intel Xeon)."]}